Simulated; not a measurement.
{"formula": "SrTiO3", "space_group": "Pm-3m", "property": "the electronic and static permittivities, Born charges and optical vibrations at Γ", "method": {"name": "the dielectric response, starting from the crystal as relaxed in PBE", "program": "our DFT code", "run_in": "PBE", "as_run": ["Our DFT code calculated the response to a field and the vibrations at Γ by perturbation theory in PBE, for the relaxed crystal."], "by_quantity": ["birefringence: PBE, of the electrons alone, at long wavelengths; in size", "refractive index: PBE, of the electrons alone, at long wavelengths"], "in_general": "Perturbation theory gives the electronic permittivity and, except in most magnets, the Born charges. Where it can't take the ground state's functional, another stands in. Harmonic vibrations give the ions' part. Against measurements, r²SCAN's electronic permittivity was typically 5% off (HSE06's 2%), at worst 31% high or 66% low, and the top frequency 3%. Across 120 crystals, r²SCAN's static permittivity was typically 4% off below 20, and 21% above. Our DFT code gives the electrons' response and force constants. A repeat uses VASP. Our own scripts take slopes where runs give only forces or Berry phases, impose symmetry and sum rules, find the modes, and apply Gonze and Lee's formulas."}, "notes": ["Our DFT code calculated the response to a field and the vibrations at Γ by perturbation theory in PBE, for the relaxed crystal."], "caution": "Some of these results are doubtful; see the notes after them.", "values": {"electronic_permittivity": 6.29, "static_permittivity": null, "refractive_index": 2.507, "birefringence": 0, "lowest_optical_vibration_at_Γ_in_cm⁻¹": -140, "highest_vibration_at_Γ_without_the_longitudinal_shift_in_cm⁻¹": 509, "highest_vibration_at_Γ_with_the_longitudinal_shift_in_cm⁻¹": 731}, "structure": {"cell": {"a": 3.936}, "sites": [["Sr", "1a", 0, 0, 0], ["Ti", "1b", 0.5, 0.5, 0.5], ["O", "3c", 0, 0.5, 0.5]], "relaxed_in": "PBE", "starting_structure": "a measured one from the Crystallography Open Database"}, "notes_on_the_results": {"notes": ["Electronic permittivity ε∞, with the ions held: 6.29. Well below the gap and above the vibrations, the mean gives a refractive index of 2.507.", "Born charges in e, as means over directions: Sr +2.55, Ti +7.33, O −3.29 (principal values −5.84, −2.02 and −2.02).", "The static permittivity is too unsure to count as a result. A vibration at Γ is imaginary, at 140i cm⁻¹, so in PBE the crystal would distort, unless zero-point motion or heat holds it. The ions' response holds only at a minimum. Moving the atoms along the vibration at 140i cm⁻¹ would lower the space group to P4mm, R3m or Amm2, or further, depending on how its components are combined. From the electrons and the real vibrations alone, the static permittivity would be 8.02.", "Optical vibrations at Γ, without the longitudinal shift, in cm⁻¹: 140i* (×3), 144* (×3), 233 (×3), 509* (×3). Those marked * are infrared-active. The lowest one's kinetic energy is 64% O and 33% Ti, and the highest one's 99% O. With the field that a long polar wave brings, the highest frequency in any direction is 731 cm⁻¹, and that vibration's kinetic energy is 79% O and 20% Ti."], "on_the_method": {"caveats": ["The static permittivity is too unsure to count as a result. A vibration at Γ is imaginary, at 140i cm⁻¹, so in PBE the crystal would distort, unless zero-point motion or heat holds it."]}}, "run_times": {"this_calculation": ["Our DFT code, PBE DFPT Γ-point phonons, permittivity and Born charges with their ground state (5 atoms, 256 k-points, 256-point k-mesh for the field's response in a reduced basis): 96 s on 4 vCPUs (Intel Xeon)."]}}